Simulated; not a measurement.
{"formula": "BaGd2O4", "space_group": "Fd-3m", "property": "a calculation that gave no result", "of": {"calculation": "magnetocrystalline anisotropy", "settings": {"functional": "r2SCAN", "self-consistent": true}}, "method": {"name": "magnetocrystalline anisotropy, for the crystal as relaxed in r²SCAN", "program": "dft"}, "notes": ["The remaining notes are on the crystal's structure and ground state.", "The gap in r²SCAN is typically 20 to 30% too narrow, by our tests.", "r²SCAN can choose the wrong magnetic order, or give one to a crystal that really has none."], "caution": "The crystal's structure or ground state is in some doubt; see the notes after the results.", "structure": {"origin_choice": 2, "cell": {"a": 10.088}, "sites": [["Ba", "8a", 0.125, 0.125, 0.125], ["Gd", "16d", 0.5, 0.5, 0.5], ["O", "32e", 0.2698, 0.2698, 0.2698]], "relaxed_in": "r²SCAN", "starting_structure": "a calculated one from the Open Quantum Materials Database"}, "ground_state": {"method": "r²SCAN", "program": "dft", "energy_above_hull_meV_per_atom": 28, "magnetic_order": "antiferromagnetic"}, "notes_on_the_results": {"notes": ["The anisotropy is not settled, since the spins' response to spin–orbit coupling comes out unstable. An unstable response may be the method's fault, or the calculated collinear order may be no minimum.", "The remaining notes are on the crystal's structure and ground state.", "The crystal lies 28 meV per atom above another structure of this formula, one from the Materials Project in space group Pnma."]}, "run_times": {"this_calculation": ["r²SCAN single point with force-theorem magnetic anisotropy, stopped by an error, 3 runs (14 atoms, 4×4×4 k-mesh, spin-polarised): 26 to 45 s each on 16 vCPUs (AMD EPYC), summing to 1.8 min."]}}